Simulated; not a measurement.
{"formula": "TbRh3C", "space_group": "Pm-3m", "property": "Bader charges", "method": {"name": "r²SCAN, with Bader's analysis of the density", "program": "our DFT code", "known_error": "In our tests on ten compounds of lanthanides with 4f in the core, our DFT code's charge on the lanthanide was 0.03 to 0.08 e higher than VASP's, and no other element's differed by more."}, "notes": ["A Bader charge is not an oxidation state: in a salt it's usually smaller, and in an alloy it also counts how the atoms share the space.", "Our own script averages the atoms' charges, and gives any maximum of the density on a bond between two like atoms of a non-metal or metalloid to those atoms.", "Electrons between the atoms, as in an electride, count as an atom's unless the density has a maximum there.", "The remaining notes are on the crystal's structure and ground state.", "Tb is calculated as trivalent, with its 4f electrons held in the core, so their moment and levels are left out. Its PAW file is pslibrary's, regenerated with an added f projector that was set by agreement with VASP."], "values": {"mean_charges_e": {"Tb": 1.61, "Rh": -0.27, "C": -0.79}, "mean_basin_volumes_Å3": {"Tb": 14.5, "Rh": 16.4, "C": 7.7}}, "structure": {"cell": {"a": 4.151}, "sites": [["Tb", "1a", 0, 0, 0], ["Rh", "3c", 0, 0.5, 0.5], ["C", "1b", 0.5, 0.5, 0.5]], "relaxed_in": "r²SCAN", "starting_structure": "a calculated one from the Materials Project"}, "ground_state": {"method": "r²SCAN", "program": "our DFT code", "energy_above_hull_meV_per_atom": 12, "magnetic_order_without_4f_moments": "none"}, "run_times": {"this_property": ["Our DFT code, r²SCAN single point with Bader charges (5 atoms, 1,372 k-points): 12 s on 4 vCPUs (AMD EPYC)."]}}